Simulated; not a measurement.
{"formula": "LuCoH3", "space_group": "Cmcm", "property": "altermagnetism and spin splitting", "method": {"name": "r²SCAN", "program": "dft", "known_error": "Its classing of a given order agreed with a second analysis for all 137 antiferromagnets in our tests, so it is as sure as the calculated order and structure."}, "notes": ["The remaining notes are on the crystal's structure and ground state.", "r²SCAN can choose the wrong magnetic order, or give one to a crystal that really has none.", "r²SCAN puts the magnetic metals Cr, Fe and Co too low in energy beside many of their compounds, so this crystal's energy above the hull may be too high."], "caution": "The crystal's structure or ground state is in some doubt; see the notes after the results.", "values": {"is_altermagnet": false, "largest_spin_moment_within_a_sphere_μB": 0.98}, "structure": {"cell": {"a": 3.604, "b": 10.802, "c": 4.428}, "sites": [["Lu", "4c", 0, 0.1301, 0.25], ["Co", "4c", 0, 0.4186, 0.25], ["H", "4c", 0, 0.9222, 0.25], ["H", "8f", 0, 0.3149, 0.0012]], "relaxed_in": "r²SCAN", "starting_structure": "a calculated one, made by putting other elements into a structure from the Materials Project or the Crystallography Open Database and relaxing it with the learned potential PET-OMat"}, "ground_state": {"method": "r²SCAN", "program": "dft", "energy_above_hull_meV_per_atom": 15, "magnetic_order": "antiferromagnetic"}, "notes_on_the_results": {"notes": ["In the calculated order, spins are opposed in all of the Co–Co pairs at 2.83 Å and in all at 3.60 Å. The real crystal's pattern can be another.", "It isn't an altermagnet, since a translation takes one spin's atoms to the other's, which makes the two spins' bands the same at every k-point. None of the orders that were searched is one.", "The remaining notes are on the crystal's structure and ground state.", "Calculated moments can open a gap as narrow as this crystal's in one that is really a metal, as r²SCAN's do in TaSe₂, though a real gap may also be wider."]}}